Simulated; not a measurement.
{"formula": "Zr3OsCu", "space_group": "Cmcm", "property": "optical response and colour of a metal", "method": {"name": "r²SCAN", "program": "dft", "known_error": "In our tests on 21 metals, its reflectance near 633 nm missed the measured one by 4 percentage points in the median, but by 19 to 28 in copper, TiN and AuAl₂, and in an earlier test by 38 in VN."}, "notes": ["The spectrum is that of independent particles, without local fields or spin–orbit coupling. The free electrons' damping isn't calculated, but taken as 0.1 eV. The transitions between bands are smeared by 0.1 eV, and their lifetimes, which would smooth peaks and dips, are left out.", "A reflectance is a flat surface's at normal incidence, and the colour is that of its mirror reflection in daylight. They and ε are means over polarisations. The film is free-standing and has that mean ε, and the sunlight is AM1.5G. The sphere is far smaller than the wavelength, and a value for a range is a mean over photon energy.", "r²SCAN puts the filled d bands of Cu too high, so any transitions from them begin too low, in a true metal by some tenths of an eV.", "The lowest plasmon is taken as the first energy at which ε₁ rises through zero with an ε₂ under 2, or under 5 if that zero is sharp. The strongest peak of energy loss can lie far higher. Over 8 eV ε₁ often grazes zero, so the plasmon can be many eV wide, and another zero could have counted. Its energy hasn't been tested against measurement."], "values": {"unscreened_plasma_energy_of_free_electrons_eV": 3.19, "least_unscreened_plasma_energy_over_polarisations_eV": 2.68, "polarisation_of_plasmon_and_onset": "along c", "lowest_plasmon_eV": 17.32, "interband_onset_eV": null, "reflectance_percent": {"450 nm": 51, "550 nm": 55, "633 nm": 57, "650 nm": 57}, "permittivity_at_633_nm": {"ε1": 0.09, "ε2": 24}, "interband_ε2": {"0.5 eV": 66, "0.75 eV": 65, "1 eV": 47, "1.25 eV": 31, "1.5 eV": 30, "2 eV": 24, "3 eV": 15, "5 eV": 13}, "colour_CIELAB": {"L*": 79, "a*": 0, "b*": 4, "C*": 4}, "sunlight_absorbed_by_an_opaque_piece_percent": 41, "daylight_through_a_10_nm_film_percent": 21, "width_of_hyperbolic_range_eV": 0.0, "absorption_of_a_small_sphere_in_water_um2_per_um3": {"400 to 700 nm": 14, "700 to 1350 nm": 4.5}, "mean_interband_ε2_from_800_to_2500_nm": 47}, "structure": {"cell": {"a": 4.623, "b": 17.308, "c": 4.642}, "sites": [["Zr", "4c", 0, 0.061, 0.25], ["Zr", "4c", 0, 0.2501, 0.25], ["Zr", "4c", 0, 0.4382, 0.25], ["Os", "4c", 0, 0.8427, 0.25], ["Cu", "4c", 0, 0.6555, 0.25]], "relaxed_in": "r²SCAN", "starting_structure": "a calculated one from the Alexandria database"}, "ground_state": {"method": "r²SCAN", "program": "dft", "energy_above_hull_meV_per_atom": 14, "magnetic_order": "none"}, "notes_on_the_results": {"notes": ["The free electrons' plasma energy is 3.19 eV (3.0 along a, 2.7 along b and 3.8 along c). The plasmon is given for light polarised along c, where the crystal conducts best. That polarisation's ε₁ first rises through zero at 0.75 eV, but with an ε₂ of 49 that is too damped to count as a plasmon. The lowest zero that is sharp, or has little loss, is the plasmon at 17.32 eV.", "For light polarised along c, the ε₂ of the transitions between bands is already over 1 at 0.3 eV, the lowest energy that is looked at, so no onset is given. A clear window, in which it stays under 1 just above the plasmon, is looked for only where the plasmon lies under 5 eV.", "At 633 nm, by axis, ε is 3.1 + 26i along a, −5.8 + 25i along b and 3.0 + 23i along c. Depending on the polarisation, it reflects 56% along a, 62% along b and 54% along c, a contrast of 8 points.", "The absorption of a small sphere of it in water has no strong, clear peak between 0.5 and 5 eV, but rises to 43 μm² per μm³ by 5 eV. The sphere's plasmon needs ε₁ near −3.5 and a small ε₂.", "From 1.17 eV to 2.69 eV, ε₁ is negative for one polarisation and positive for another, and that is the widest of several such stretches. But to count as hyperbolic it has to be larger in size than ε₂ in both, and no such range is 0.05 eV wide. Within that stretch it comes nearest at 2.08 eV, where ε is 1.8 + 25i along a, −6.0 + 21i along b and 3.3 + 22i along c."]}, "run_times": {"this_property": ["r²SCAN single point with independent-particle optics (10 atoms, 336 k-points, 168-point k-mesh for the optics, 167 bands, k·p interpolation between the k-points): 50 s on 4 vCPUs (AMD EPYC)."]}}